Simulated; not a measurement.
{"formula": "Rb2TaNiS4", "space_group": "Fddd", "property": "effective masses", "method": {"name": "r²SCAN+rVV10 without spin–orbit coupling or phonons, as the bare bands' conductivity masses, averaged over each edge's carriers at 300 K", "program": "The DFT code and BoltzTraP2 26.3.1"}, "notes": ["A carrier's mass is the harmonic mean over directions.", "The distance to the next band is the least at one k-point, among the states within 0.1 eV of the edge.", "A density-of-states mass is that of one band with both spins which would hold as many carriers.", "The moments are held in their order, which a real crystal may have lost at 300 K. Another order, even of nearly the same energy, can halve or double a heavy mass.", "Values are capped at 50 mₑ. A heavier mass is only rough, and the interpolation's noise can make it far too light.", "Coordinates of k are in the reciprocal axes of the conventional cell.", "The remaining notes are on the crystal's structure and ground state.", "r²SCAN's large moments can open a gap in a chalcogenide or pnictide of Fe, Co or Ni that is really a metal, as FeSe is, though a real gap may also be over twice as wide.", "r²SCAN+rVV10 can choose the wrong magnetic order, or give one to a crystal that really has none."], "caution": "Some of these results are doubtful; see the notes after them.", "values": {"electron_mass_mₑ": 9.1, "electron_masses_by_direction_mₑ": {"along b": 5.5, "along a": 7.8, "along c": "over 50"}, "electron_density_of_states_mass_mₑ": 6.6, "effective_density_of_conduction_states_at_300_K_per_cm3": 4.2e+20, "conduction_bottom_at": "near k = (0.08, 1, 0.94)", "distance_to_the_next_conduction_band_of_its_spin_eV": 0.0, "distance_to_the_conduction_bottom_of_the_other_spin_eV": 1.37, "hole_mass_mₑ": 10, "hole_masses_by_direction_mₑ": {"along a": 4.7, "along b": 16, "along c": "over 50"}, "hole_density_of_states_mass_mₑ": 8.1, "effective_density_of_valence_states_at_300_K_per_cm3": 5.8e+20, "valence_top_at": "near k = (0.47, 0.67, 0.17)", "distance_to_the_next_valence_band_of_its_spin_eV": 0.0, "distance_to_the_valence_top_of_the_other_spin_eV": 0.38}, "structure": {"origin_choice": 2, "cell": {"a": 5.55, "b": 13.185, "c": 23.783}, "sites": [["Rb", "16g", 0.125, 0.125, 0.4475], ["Ni", "8a", 0.125, 0.125, 0.125], ["Ta", "8b", 0.125, 0.125, 0.625], ["S", "32h", 0.1252, 0.2788, 0.3204]], "relaxed_in": "r²SCAN+rVV10", "starting_structure": "a calculated one from the Alexandria database"}, "ground_state": {"method": "r²SCAN+rVV10", "program": "dft", "energy_above_hull_meV_per_atom": 27, "magnetic_order": "ferromagnetic", "kind_of_order_is_decided_in_this_method": false}, "notes_on_the_results": {"notes": ["Electrons, whose edge lies at a point near k = (0.08, 1, 0.94): 5.48 mₑ along b, 7.83 along a and 53 along c, with a harmonic mean of 9.12. Their density-of-states mass, that of one band with both spins which would hold as many carriers as all their valleys do, is 6.57 mₑ. At the edge's own wavevector, the next band of its spin lies 0.04 eV higher. Among the states within 0.1 eV of the edge, that vertical distance falls to zero. The other spin's edge lies about 1.37 eV higher.", "Holes, whose edge lies at a point near k = (0.47, 0.67, 0.17): 4.72 mₑ along a, 16.3 along b and 62 along c, with a harmonic mean of 10.4. Their density-of-states mass, that of one band with both spins which would hold as many carriers as all their valleys do, is 8.13 mₑ. At the edge's own wavevector, the next band of its spin lies 0.04 eV lower. Among the states within 0.1 eV of the edge, that vertical distance falls to zero. The other spin's edge lies about 0.38 eV lower.", "HSE06 puts the conduction bottom near k = (0.45, 0, 0), so the electrons' masses may differ from these.", "HSE06 puts the valence top near k = (0.45, 0, 0), so the holes' masses may differ from these.", "The gap of these bands, 0.61 eV, is well under HSE06's, 2.56, but HSE06 can overstate the gaps of such compounds, so either may be the nearer.", "The remaining notes are on the crystal's structure and ground state.", "The magnetic order is undecided, since the lowest states are too close to rank with confidence."], "on_the_method": {"known_error": "We have no test on magnets or on bands as narrow as its electrons' and holes', whose masses depend strongly on the functional, and whose real carriers often hop as small polarons."}}, "run_times": {"this_property": ["r²SCAN+rVV10 single point with band energies, 6 runs (16 atoms, 120 k-points, spin-polarised): from 17 s (bands at 76 k-points) to 2.6 min (bands at 320 k-points) on 16 vCPUs, summing to 4.7 min.", "BoltzTraP2, band interpolation and Boltzmann transport (16 atoms, 8 bands, 305 irreducible k-points): 4 s on 4 vCPUs (Intel Xeon).", "Together these used 75 vCPU-minutes."]}}